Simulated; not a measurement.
{"formula": "SrNiPdSi2", "space_group": "I-4m2", "property": "plasma frequency and Fermi velocity", "method": {"name": "r²SCAN", "program": "The DFT code and BoltzTraP2 26.3.1", "known_error": "In our tests on 28 metals, its plasma frequencies missed the measured ones by 13% in the median and were mostly too high, most of all in the magnets Fe and FeSn, at 1.7 and 2.6 times the measured."}, "notes": ["BoltzTraP2 interpolated the bands from 556 irreducible k-points. The sums over the Fermi surface are at 300 K, without spin–orbit coupling. The plasma frequency is Drude's, unscreened. All electrons are taken to have one mean free path λ, which isn't calculated. Correlations that make electrons heavier are left out."], "structure": {"cell": {"a": 4.195, "c": 9.989}, "sites": [["Sr", "2a", 0, 0, 0], ["Ni", "2c", 0, 0.5, 0.25], ["Pd", "2d", 0, 0.5, 0.75], ["Si", "4e", 0, 0, 0.3671]], "relaxed_in": "r²SCAN", "starting_structure": "a calculated one from the Alexandria database"}, "values": {"plasma_frequency_eV": 5.33, "rms_fermi_velocity_1e5_m_per_s": 5.81, "resistivity_times_mean_free_path_1e-16_ohm_m2": 10.5, "lowest_plasma_frequency_eV": 5.29, "highest_plasma_frequency_eV": 5.34, "resistivity_times_mean_free_path_along_best_axis_1e-16_ohm_m2": 9.74, "resistivity_times_mean_free_path_along_worst_axis_1e-16_ohm_m2": 12.3}, "ground_state": {"method": "r²SCAN", "program": "dft", "energy_above_hull_meV_per_atom": 53, "magnetic_order": "none"}, "notes_on_the_results": {"notes": ["The plasma frequency is 5.34 eV in the ab plane and 5.29 along c, with a root mean square of 5.33. On their own k-mesh, these sums have 0.56 states per eV and atom at the Fermi level.", "The resistivity times λ is 9.74 × 10⁻¹⁶ Ω m² in the ab plane and 12.3 along c, with a harmonic mean of 10.5."]}, "run_times": {"this_property": ["r²SCAN single point with band energies, 4 runs (5 atoms, 512 k-points): from 12 s (bands at 89 k-points) to 22 s (bands at 320 k-points) on 4 vCPUs (AMD EPYC), summing to 73 s.", "r²SCAN single point with band energies (5 atoms, 512 k-points, bands at 556 k-points): 11 s on 16 vCPUs (AMD EPYC).", "BoltzTraP2, band interpolation and Boltzmann transport, 3 runs (5 atoms, 4 bands): from 8 s (89 irreducible k-points) to 9 s (556 irreducible k-points) on 4 vCPUs (Intel Xeon), summing to 25 s.", "Together these used 9.5 vCPU-minutes."]}}